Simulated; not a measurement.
{"formula": "Pt14AuIn", "space_group": "Amm2", "property": "orbital make-up of the electronic states", "method": {"name": "r²SCAN, with Löwdin's projections of the states", "program": "our DFT code", "known_error": "In our tests on 61 crystals, our DFT code and VASP agreed within 0.05 eV on a centre and 1 point on a share nine times in ten, but another choice of orbitals often changes a share by 10 to 60% of itself, and typically moves a centre by 0.1 eV, or by 0.3 for an early metal's d and 0.7 for a metal's p."}, "notes": ["Our DFT code projects the states on free atoms' orbitals, made orthogonal by Löwdin's method, and our own script averages over energy, so counts and shares are approximate.", "A shell's centre is the mean energy of the middle 80% of its filled states, over all its element's atoms, and its marks are the means around their 10% and 90% points. Its count includes its share of the bonds, so a formally empty shell has one too.", "Energies are from the Fermi level, and states are counted down to −12 eV, or −17 for In 5s and In 5p. A shell may have gaps between its marks, so its centre is a mean and needn't be a level. Weight in a distant band can pull a mark far out, and the centre too.", "Densities of states are of both spins, and are converged to about 5%, except beside narrow peaks and in dips. Those at the Fermi level are averaged over about 0.1 eV, so beside a steep edge they take in its tail.", "The rest of the states lies in shells that aren't named, such as most elements' outer s, or in no orbital, as between the atoms. Most metals' empty p shells aren't projected on, so their neighbours' counts and shares take in part of that weight.", "These states are calculated without spin–orbit coupling, which would split Au 5d, In 5p and Pt 5d."], "structure": {"cell": {"a": 9.347, "b": 5.557, "c": 9.657}, "sites": [["Pt", "2a", 0, 0, 0], ["Pt", "2a", 0, 0, 0.5002], ["Pt", "4c", 0.2489, 0, 0.1603], ["Pt", "4c", 0.2509, 0, 0.6606], ["Pt", "4d", 0, 0.2499, 0.7498], ["Pt", "4e", 0.5, 0.2493, 0.0712], ["Pt", "8f", 0.2481, 0.2499, 0.9117], ["Au", "2b", 0.5, 0, 0.3215], ["In", "2b", 0.5, 0, 0.823]], "relaxed_in": "r²SCAN", "starting_structure": "a calculated one from the Alexandria database"}, "values": {"filled_shells": {"Pt 5d": {"electrons_per_atom": 9.0, "centre_eV": -3.23, "lower_mark_eV": -5.9, "upper_mark_eV": -0.6}, "Au 5d": {"electrons_per_atom": 9.6, "centre_eV": -4.7, "lower_mark_eV": -6.5, "upper_mark_eV": -1.7}, "In 5s": {"electrons_per_atom": 1.1, "centre_eV": -7.26, "lower_mark_eV": -9.5, "upper_mark_eV": -1.8}, "In 5p": {"electrons_per_atom": 2.2, "centre_eV": -4.94, "lower_mark_eV": -7.7, "upper_mark_eV": -1.6}}, "states_at_the_fermi_level_per_eV_per_atom": 1.38, "mean_states_per_eV_per_atom_in_ranges_from_the_fermi_level": {"−1.5 to 0 eV": 1.28, "−0.3 to 0 eV": 1.44, "0 to 0.3 eV": 1.11, "0 to 1.5 eV": 0.5}, "shares_at_the_fermi_level_percent": {"Pt 5d": 93, "Au 5d": 1, "In 5p": 1, "the rest": 5}, "states_at_the_fermi_level_per_eV_per_atom_of_its_element": {"Pt 5d": 1.47, "Au 5d": 0.24, "In 5s": 0.088, "In 5p": 0.16}}, "ground_state": {"method": "r²SCAN", "program": "our DFT code", "energy_above_hull_meV_per_atom": 54, "magnetic_order": "none"}, "notes_on_the_results": {"notes": ["Within 1.5 eV of the Fermi level the density of states, per eV and atom and averaged over about 0.1 eV, is highest (1.62) at −0.30 eV. Within 1.5 eV of the Fermi level it is lowest (0.27) at the upper end of that range."]}, "run_times": {"this_property": ["Our DFT code, r²SCAN single point with density of states (16 atoms, 256 k-points, 1,372-point k-mesh for the density of states): 3.1 min on 16 vCPUs (Intel Xeon)."]}}